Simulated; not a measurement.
{"formula": "LiMnIrH6", "space_group": "F-43m", "property": "relaxed structure and formation energy", "method": {"name": "r²SCAN", "program": "dft", "known_error": "On compounds other than oxides and halides in our tests, it missed measured formation enthalpies by 0.06 eV per atom and volumes by 1.6% on average. Its competing phases and elements may have used any of our builds. Put on one zero, their energies agreed within 0.13 meV per atom in nine of ten, but about one magnetic run in fifty ended in another state."}, "notes": ["A learned potential took the relaxation's first steps, and DFT finished it. No distortion of lower symmetry was looked for, except any that an order of spins or orbitals brings, so the crystal may be unstable against one.", "The values with spin–orbit coupling rest on a further run, with no atom moved and the spins started along c. All the others leave it out.", "The hull is built from a list of measured and predicted phases of these elements, in the same method. Most of those were relaxed by a learned potential and then loosely by DFT, which in a few left the potential's cell as it was.", "In our tests the cohesive energies of 22 transition metals missed by 0.4 eV per atom on average, and a compound carries its elements' errors in proportion.", "The formation energy leaves out zero-point energy, which matters with so much hydrogen.", "Its gap is called direct or indirect in the zone of the magnetic cell, which is twice as large as the crystal's primitive cell and folds its bands.", "With spin–orbit coupling a gap in r²SCAN is usually too narrow, so it needn't be nearer the real one than the gap without.", "r²SCAN can choose the wrong magnetic order, or give one to a crystal that really has none."], "caution": "Some of these results are doubtful; see the notes after them.", "structure": {"cell": {"a": 6.591}, "sites": [["Li", "4a", 0, 0, 0], ["Mn", "4b", 0.5, 0.5, 0.5], ["Ir", "4c", 0.25, 0.25, 0.25], ["H", "24g", 0.501, 0.25, 0.25]], "relaxed_in": "r²SCAN", "before_relaxation": {"source": "a calculated one, made by putting other elements into a structure from the Materials Project or the Crystallography Open Database and relaxing it with the learned potential PET-OMat", "space_group": "F-43m", "cell": {"a": 6.597}, "sites": [["Li", "4a", 0, 0, 0], ["Mn", "4b", 0.5, 0.5, 0.5], ["Ir", "4c", 0.25, 0.25, 0.25], ["H", "24g", 0.5038, 0.25, 0.25]]}}, "values": {"formation_energy_eV_per_atom": -0.345, "energy_above_hull_meV_per_atom": 0, "cohesive_energy_eV_per_atom": 3.23, "band_gap_eV": 2.66, "gap_is_direct": false, "least_direct_gap_eV": 3.11, "density_g_per_cm3": 6.04, "volume_Å3_per_atom": 7.95, "magnetic_order": "antiferromagnetic", "kind_of_order_is_decided_in_this_method": true, "net_moment_μB_per_formula_unit": 0.0, "formation_energy_with_spin_orbit_eV_per_atom": -0.343, "band_gap_with_spin_orbit_eV": 2.51, "dimensions_of_bonding": 3, "is_polar": false, "nearest_neighbours_Å": {"Ir–H": 1.65, "Li–H": 2.33, "Mn–H": 2.33}, "neighbours": {"Li": "12 H at 2.33 Å [LiH₁₂ cuboctahedron]", "Mn": "12 H at 2.33 Å and 4 Ir at 2.85 Å [MnH₁₂ cuboctahedron]", "Ir": "6 H at 1.65 Å, 4 Li at 2.85 Å and 4 Mn at 2.85 Å [IrH₆ octahedron]", "H": "1 Ir at 1.65 Å, 2 Li at 2.33 Å and 2 Mn at 2.33 Å"}, "shortest_distances_of_other_pairs_Å": {"Li–Mn": 3.3}, "lowest_mixture_of_other_formulas": [{"formula": "H2", "share_of_atoms": 0.444}, {"formula": "Li3IrH6", "space_group": "Pnma", "share_of_atoms": 0.37, "formation_energy_eV_per_atom": -0.531, "structure_is_from": "the Materials Project"}, {"formula": "Mn2Ir", "space_group": "Cmcm", "share_of_atoms": 0.111, "formation_energy_eV_per_atom": -0.408, "structure_is_from": "Alexandria"}, {"formula": "MnIr", "space_group": "P4/mmm", "share_of_atoms": 0.074, "formation_energy_eV_per_atom": -0.471, "structure_is_by_analogy": true}], "energy_above_that_mixture_meV_per_atom": -68}, "notes_on_the_results": {"notes": ["Through its 12 H, Li shares faces with 6 Mn and 4 Ir, and corners with 12 Li. Through its 12 H, Mn shares faces with 6 Li and 4 Ir, and corners with 12 Mn. Through its 6 H, Ir shares faces with 4 Li and 4 Mn.", "The formation energy is relative to bcc Li, antiferromagnetic δ-Mn (lower in r²SCAN than its usual form), fcc Ir and H₂ molecules.", "Another structure of this formula, one built by analogy with a form of LiMgIrH₆, in space group P-43m, lies 1 meV per atom below the crystal, which counts as a tie, and its volume is about 3% larger.", "Without a U, the gap in r²SCAN of a compound with moments on an open d shell can be several times too narrow."]}, "run_times": {"relaxation_and_ground_state": ["r²SCAN single point, 10 runs (spin-polarised): from 4 s (9 atoms, 128 k-points, light settings) to 42 s (36 atoms, 128 k-points) on 4 vCPUs, summing to 2.3 min.", "r²SCAN relaxation, 2 runs (spin-polarised): 8 s (9 atoms, 5×5×5 k-mesh, 6 steps) and 56 s (18 atoms, 256 k-points, 5 steps) on 4 vCPUs (Intel Xeon).", "r²SCAN single point with band energies, 4 runs (18 atoms, spin-polarised): from 5 s (36 k-points, bands at 11 k-points) to 37 s (256 k-points, bands at 67 k-points) on 4 vCPUs, summing to 84 s.", "r²SCAN+SOC single point with band energies, 2 runs (18 atoms, 36 k-points): 4 s (bands at 11 k-points) and 6 s (with a search for the band edges over many further k-points) on 16 vCPUs.", "Together these used 22 vCPU-minutes."]}}